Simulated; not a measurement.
{"formula": "LaMgIn", "space_group": "Imma", "property": "optical response and colour of a metal", "method": {"name": "r²SCAN", "program": "dft", "known_error": "In our tests on 21 metals, its reflectance near 633 nm missed the measured one by 4 percentage points in the median, but by 19 to 28 in copper, TiN and AuAl₂, and in an earlier test by 38 in VN."}, "notes": ["The spectrum is that of independent particles, without local fields or spin–orbit coupling. The free electrons' damping isn't calculated, but taken as 0.1 eV. The transitions between bands are smeared by 0.1 eV, and their lifetimes, which would smooth peaks and dips, are left out.", "A reflectance is a flat surface's at normal incidence, and the colour is that of its mirror reflection in daylight. They and ε are means over polarisations. The film is free-standing and has that mean ε, and the sunlight is AM1.5G. The sphere is far smaller than the wavelength, and a value for a range is a mean over photon energy.", "r²SCAN misplaces the f levels of La, so the transitions from or to them are unreliable.", "The lowest plasmon is taken as the first energy at which ε₁ rises through zero with an ε₂ under 2, or under 5 if that zero is sharp. The strongest peak of energy loss can lie far higher. Over 8 eV ε₁ often grazes zero, so the plasmon can be many eV wide, and another zero could have counted. Its energy hasn't been tested against measurement."], "structure": {"cell": {"a": 5.962, "b": 6.364, "c": 8.558}, "sites": [["La", "4e", 0, 0.25, 0.6363], ["Mg", "4c", 0.25, 0.25, 0.25], ["In", "4a", 0, 0, 0]], "relaxed_in": "r²SCAN", "starting_structure": "a calculated one from the Open Quantum Materials Database"}, "values": {"unscreened_plasma_energy_of_free_electrons_eV": 3.47, "least_unscreened_plasma_energy_over_polarisations_eV": 2.72, "polarisation_of_plasmon_and_onset": "along b", "lowest_plasmon_eV": 11.45, "interband_onset_eV": null, "reflectance_percent": {"450 nm": 55, "550 nm": 63, "633 nm": 65, "650 nm": 65}, "permittivity_at_633_nm": {"ε1": -9.9, "ε2": 23}, "interband_ε2": {"0.5 eV": 43, "0.75 eV": 51, "1 eV": 39, "1.25 eV": 36, "1.5 eV": 33, "2 eV": 22, "3 eV": 10, "5 eV": 6.6}, "plasmonic_quality_−ε1/ε2_at_633_nm": 0.43, "colour_CIELAB": {"L*": 83, "a*": 0, "b*": 7, "C*": 7}, "sunlight_absorbed_by_an_opaque_piece_percent": 38, "daylight_through_a_10_nm_film_percent": 24, "width_of_hyperbolic_range_eV": 0.0, "absorption_of_a_small_sphere_in_water_um2_per_um3": {"400 to 700 nm": 19, "700 to 1350 nm": 4.2}, "mean_interband_ε2_from_800_to_2500_nm": 41}, "ground_state": {"method": "r²SCAN", "program": "dft", "energy_above_hull_meV_per_atom": 51, "magnetic_order": "none"}, "notes_on_the_results": {"notes": ["The free electrons' plasma energy is 3.47 eV (2.7 along a, 3.9 along b and 3.7 along c). The plasmon is given for light polarised along b, where the crystal conducts best. With the transitions between bands, the lowest plasmon lies at 11.45 eV, where that polarisation's ε₁ rises through zero and ε₂, with the free electrons' part, is 0.19.", "For light polarised along b, the ε₂ of the transitions between bands is already over 1 at 0.3 eV, the lowest energy that is looked at, so no onset is given. A clear window, in which it stays under 1 just above the plasmon, is looked for only where the plasmon lies under 5 eV.", "The absorption of a small sphere of it in water has no strong, clear peak between 0.5 and 5 eV, but rises to 77 μm² per μm³ by 5 eV. The sphere's plasmon needs ε₁ near −3.5 and a small ε₂.", "From 0.37 eV to 1.39 eV, ε₁ is negative for one polarisation and positive for another. But to count as hyperbolic it has to be larger in size than ε₂ in both, and no such range is 0.05 eV wide. Within that stretch it comes nearest at 0.48 eV, where ε is 23 + 40i along a, −36 + 68i along b and −7.2 + 50i along c.", "The remaining notes are on the crystal's structure and ground state.", "The crystal lies 51 meV per atom above another structure of this formula, one built by analogy with a form of PrMgIn, in space group P-62m."]}, "run_times": {"this_property": ["r²SCAN single point with independent-particle optics (6 atoms, 384 k-points, 96-point k-mesh for the optics, 105 bands, k·p interpolation between the k-points): 95 s on 4 vCPUs (Intel Xeon)."]}}